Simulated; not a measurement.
{"property": "hyperfine couplings of a paramagnetic defect, as ESR and ENDOR would see them", "host": "bixbyite Y₂O₃", "formula": "Y2O3", "defect": "Bi on a site of Y", "symbol": "Bi_Y", "charge": 1, "spin_S": "1/2", "lies_on": "site 1 of Y's 2 kinds (6 O at a mean 2.28 Å in the crystal)", "method": "Every coupling is calculated by DFT, and not measured, in the plane-wave PAW program VASP 6.6.1 (a patched build), with the tensors as in Szász, Hornos, Marsman and Gali (Phys. Rev. B 88, 075202). Each is under its method's name: the screened hybrid HSE06; DD-PBE0, an unscreened hybrid with a share of 1/ε∞ = 0.267 of exact exchange (with ε∞ from r²SCAN in our DFT code); the meta-GGA r²SCAN; or the GGA PBEsol. With less exact exchange a trapped carrier tends to spread further. The cell has 160 sites, on r²SCAN's lattice from our DFT code, with the Γ point alone, a cutoff of 400 eV and the PAW files Bi_d, O and Y_sv. The starting structure and the spin came from an earlier search over sites, shapes and spins, in r²SCAN and HSE06 in our DFT code. HSE06 relaxed it at that spin, aiming at forces under 0.05 eV/Å. Each method was then made self-consistent at that one structure and spin, from HSE06's orbitals. The contact term includes VASP's perturbative term for the core's polarisation at O, which VASP finds with a GGA's potential in every method. It leaves out the frozen core's polarisation at Bi and Y. No quadrupole coupling is given for Bi, as the field gradient there depends too much on the PAW file or on spin–orbit coupling. The calculation is scalar-relativistic, with no spin–orbit coupling, and so has no g shift and no orbital term. It has no vibrations either. Nuclear spins, moments and abundances are from EasySpin's table, after Stone (IAEA INDC(NDS)-0658 and 0650).", "lab_check": "For nuclei other than transition-metal guests' own, the method passed its check against 73 measured couplings of 45 centres: HSE06's median error in a coupling's size was 7%, with 65 within 30%. DD-PBE0's was 7%, r²SCAN's 10% and PBEsol's 19%. HSE06's median error in 16 measured quadrupole couplings' sizes was 8%, and 58 of 71 centres had the point group of their source's model. Signs weren't checked, and many of the measured values were read from abstracts or from others' tables. Another 8 measured centres have no finished calculation.", "known_error": "In tests in HSE06 on a few centres, the largest coupling of the atom with the most spin changed by up to 7% in a cell twice as large (5 centres, in SiC, AlN, Si₃N₄ and HfO₂), by up to 3% with a higher cutoff and finer grids (9 centres), and by under 1% when relaxed further (10). In the first two of those tests, weaker couplings changed by up to 11% and 6%. All of those were at the Γ point. For five more centres in smaller cells of InGaZnO₄, In₂O₃ and ZnO, three of them at a mean-value point, the higher cutoff and finer grids changed none by over 4%. In narrower gaps the spin reaches further, and the errors are larger: for Se⁺ in Si, in PBEsol, 512 sites on a mesh changed the nearest Si's coupling by about 20%, and a weaker one by over a factor of two. Each PAW file was tested on a few small radicals or free ions, against all-electron X2C in PySCF in the same functional, with the coupling's operator by our own code. Each isotope below has VASP's error in a for the worst test with s-like spin, and for the worst with pure p or d spin, whose a comes from polarisation alone, where there was such a test. Those errors are percentages of the all-electron HSE06 value, and a positive one lies on the side away from zero. With p or d spin, much of r²SCAN's and PBEsol's difference from HSE06 in a is this error in the core's treatment, so b and the atoms' spins compare the functionals more fairly. The field gradients weren't tested in that way. Quadrupole couplings of B, Zn, Ga, Ge and In may be somewhat off. Searching 47 defects again, with three times the random moves, found a state that was over 0.1 eV lower at 5 of their 154 stable charges (3%), all in oxides.", "definitions": "Couplings are for H = S·A·I, with the state's whole spin S, and include the sign of the isotope's magnetic moment. The isotropic part a is the contact term. The axial part b is half of the dipolar principal value of largest size, so an axial tensor has a + 2b along its axis and a − b across it. At g = 2, 28.0 MHz splits a line by 1 mT. Vzz is the electric field gradient's principal value of largest size, and η is |Vxx − Vyy|/|Vzz|. In the methods other than HSE06, b and Vzz are from the principal values whose axes lie nearest to HSE06's. An atom's spin is the net spin, in electrons, of all the space that is nearer to it than to any other atom, so a vacancy's is shared among its neighbours. The parts by angular momentum are those within its PAW sphere, which misses much of a diffuse orbital and can take in some of a neighbour's. Places are in Å from the defect's middle. They and the axes are in the Cartesian frame of the primitive cell below. A small v is a vacancy.", "notes": ["In the search this charge was never the lowest, at any Fermi level in the gap, so it would be seen only out of equilibrium, as after light or irradiation."], "structure_in_HSE06": {"in_words": "One Bi lies on a 6-fold site of Y, with 6 O at 2.25 to 2.26 Å.", "atoms_as_element_x_y_z_spin": ["Bi 0.00 0.00 0.00 0.18", "O 1.01 -1.48 1.36 0.12", "O 1.36 -1.01 -1.48 0.12", "O -1.48 -1.36 -1.01 0.12", "O 1.48 1.37 1.01 0.12", "O -1.37 1.01 1.48 0.12", "O -1.02 1.48 -1.37 0.12"]}, "spin_on_all_atoms_by_element": {"HSE06": {"Bi": 0.18, "O": 0.8, "Y": 0.02}, "DD-PBE0": {"Bi": 0.18, "O": 0.8, "Y": 0.02}, "r²SCAN": {"Bi": 0.18, "O": 0.8, "Y": 0.03}, "PBEsol": {"Bi": 0.17, "O": 0.79, "Y": 0.04}}, "isotopes": {"²⁰⁹Bi": {"I": "9/2", "γ/2π_MHz/T": 6.962, "Q_barn": -0.516, "natural_abundance_percent": 100.0, "tests_on_radicals": {"with s-like spin": {"all_electron_a_in_HSE06_MHz": 4787, "VASP's_error_percent": {"HSE06": 11, "r²SCAN": 16, "PBEsol": 15}}, "with pure p spin": {"all_electron_a_in_HSE06_MHz": -1416, "VASP's_error_percent": {"HSE06": 11, "r²SCAN": 11, "PBEsol": 9}}, "VASP's_error_in_b_in_HSE06_percent": 3}}, "¹⁷O": {"I": "5/2", "γ/2π_MHz/T": -5.774, "Q_barn": -0.0256, "natural_abundance_percent": 0.038, "tests_on_radicals": {"with s-like spin": {"all_electron_a_in_HSE06_MHz": -275, "VASP's_error_percent": {"HSE06": 3, "r²SCAN": 15, "PBEsol": 6}}, "with pure p spin": {"all_electron_a_in_HSE06_MHz": -58.8, "VASP's_error_percent": {"HSE06": 5, "r²SCAN": 69, "PBEsol": 19}}, "VASP's_error_in_b_in_HSE06_percent": 2}}, "⁸⁹Y": {"I": "1/2", "γ/2π_MHz/T": -2.095, "natural_abundance_percent": 100.0, "tests_on_radicals": {"with pure d spin": "none", "with s-like spin": {"all_electron_a_in_HSE06_MHz": -782, "VASP's_error_percent": {"HSE06": 3, "r²SCAN": 4, "PBEsol": 3}}, "VASP's_error_in_b_in_HSE06_percent": 8}}}, "about_the_shells": "No symmetry was imposed on the runs. The approximate point group has those of the crystal's operations that keep the nearby atoms within 0.07 Å (0.2 Å in a flexible network, if its bonds match), and the main spins and their couplings within 15%, in HSE06 or on a mesh if one was run. Spins and tensors are averaged over it, since the supercell and its k-point often have less symmetry than the defect. Where they split like nuclei by more than that, the group found is too low. A shell is the nuclei of one element that lie about as far from the defect's middle and whose principal values match within about 5% of the largest, by symmetry or by chance. Its values are their mean, and its place, neighbours and axis are those of one of them. Only the defect's own atoms, those with the most spin and the most strongly coupled are given, and none that lies nearly as close to the defect's image in the next cell. The values are for one frozen structure, whose spin can be gathered on fewer atoms than ESR finds. A real centre that hops or tunnels between like distortions shows their average, and one on another of the host's sites may differ.", "approximate_point_group": "S6", "shells": [{"nucleus": "²⁰⁹Bi", "count": 1, "role": "the defect's own and the one with the most spin in HSE06", "place_Å": "0.00 0.00 0.00", "neighbours": "6 O at 2.25 to 2.26 Å", "spin_on_each_atom": {"HSE06": 0.182, "DD-PBE0": 0.184, "r²SCAN": 0.177, "PBEsol": 0.169}, "spin_in_its_sphere_in_HSE06": {"s": 0.234, "p": -0.044, "d": -0.001}, "isotropic_a_MHz": {"HSE06": 26647, "DD-PBE0": 27027, "r²SCAN": 25650, "PBEsol": 22277}, "axial_b_MHz": {"HSE06": 2.67, "DD-PBE0": 3.03, "r²SCAN": 2.91, "PBEsol": 1.73}, "principal_values_in_HSE06_MHz": [26652, 26644, 26644]}, {"nucleus": "¹⁷O", "count": 6, "place_Å": "-1.02 1.48 -1.37", "from_the_nearest_atom_with_the_most_spin_Å": 2.26, "neighbours": "1 Bi at 2.26 Å and 3 Y at 2.29 to 2.37 Å", "spin_on_each_atom": {"HSE06": 0.124, "DD-PBE0": 0.124, "r²SCAN": 0.121, "PBEsol": 0.117}, "spin_in_its_sphere_in_HSE06": {"s": 0.005, "p": 0.104}, "isotropic_a_MHz": {"HSE06": -40.4, "DD-PBE0": -41.4, "r²SCAN": -43.1, "PBEsol": -30.1}, "core's_part_of_a_in_HSE06_MHz": 16.6, "axial_b_MHz": {"HSE06": -20.2, "DD-PBE0": -20.4, "r²SCAN": -19.3, "PBEsol": -17.4}, "principal_values_in_HSE06_MHz": [-80.9, -20.3, -20.1], "axis_of_b_in_HSE06": "0.58 -0.57 0.58", "quadrupole_coupling_eQVzz/h_MHz": {"HSE06": -4.25, "DD-PBE0": -4.26, "r²SCAN": -4.17, "PBEsol": -3.94}, "η_in_HSE06": 0.14}, {"nucleus": "¹⁷O", "count": 6, "place_Å": "4.24 -1.49 -1.38", "from_the_nearest_atom_with_the_most_spin_Å": 4.7, "neighbours": "4 Y at 2.24 to 2.33 Å", "spin_on_each_atom": {"HSE06": 0.005, "DD-PBE0": 0.004, "r²SCAN": 0.006, "PBEsol": 0.007}, "spin_in_its_sphere_in_HSE06": {"p": 0.004}, "isotropic_a_MHz": {"HSE06": -1.27, "DD-PBE0": -1.26, "r²SCAN": -1.68, "PBEsol": -1.29}, "core's_part_of_a_in_HSE06_MHz": 0.64, "axial_b_MHz": {"HSE06": -0.8, "DD-PBE0": -0.77, "r²SCAN": -1.0, "PBEsol": -1.09}, "principal_values_in_HSE06_MHz": [-2.87, -0.53, -0.42], "axis_of_b_in_HSE06": "0.94 0.30 0.15", "quadrupole_coupling_eQVzz/h_MHz": {"HSE06": -0.8, "DD-PBE0": -0.81, "r²SCAN": -0.9, "PBEsol": -0.81}, "η_in_HSE06": 0.51}, {"nucleus": "⁸⁹Y", "count": 6, "place_Å": "3.02 0.02 -2.67", "from_the_nearest_atom_with_the_most_spin_Å": 4.03, "neighbours": "6 O at 2.24 to 2.33 Å", "spin_on_each_atom": {"HSE06": 0.002, "DD-PBE0": 0.002, "r²SCAN": 0.002, "PBEsol": 0.002}, "spin_in_its_sphere_in_HSE06": {"p": 0.001, "d": 0.001}, "isotropic_a_MHz": {"HSE06": -1.15, "DD-PBE0": -1.15, "r²SCAN": -1.21, "PBEsol": -1.38}, "axial_b_MHz": {"HSE06": -0.33, "DD-PBE0": -0.33, "r²SCAN": -0.37, "PBEsol": -0.36}, "principal_values_in_HSE06_MHz": [-1.82, -0.83, -0.81], "axis_of_b_in_HSE06": "0.63 0.77 -0.11"}, {"nucleus": "⁸⁹Y", "count": 6, "place_Å": "0.00 -5.31 0.00", "from_the_nearest_atom_with_the_most_spin_Å": 5.31, "neighbours": "6 O at 2.28 to 2.30 Å", "spin_on_each_atom": {"HSE06": 0.0, "DD-PBE0": 0.0, "r²SCAN": 0.001, "PBEsol": 0.001}, "isotropic_a_MHz": {"HSE06": -0.81, "DD-PBE0": -0.78, "r²SCAN": -1.05, "PBEsol": -1.3}, "axial_b_MHz": {"HSE06": -0.05, "DD-PBE0": -0.05, "r²SCAN": -0.07, "PBEsol": -0.08}, "principal_values_in_HSE06_MHz": [-0.91, -0.78, -0.73], "axis_of_b_in_HSE06": "0.06 0.77 -0.63"}, {"nucleus": "⁸⁹Y", "count": 6, "place_Å": "-2.32 0.00 -2.68", "from_the_nearest_atom_with_the_most_spin_Å": 3.55, "neighbours": "6 O at 2.22 to 2.37 Å", "spin_on_each_atom": {"HSE06": 0.002, "DD-PBE0": 0.002, "r²SCAN": 0.002, "PBEsol": 0.003}, "spin_in_its_sphere_in_HSE06": {"p": -0.001, "d": 0.001, "f": 0.001}, "isotropic_a_MHz": {"HSE06": 0.64, "DD-PBE0": 0.63, "r²SCAN": 0.7, "PBEsol": 0.31}, "axial_b_MHz": {"HSE06": -0.1, "DD-PBE0": -0.1, "r²SCAN": -0.12, "PBEsol": -0.12}, "principal_values_in_HSE06_MHz": [0.82, 0.67, 0.43], "axis_of_b_in_HSE06": "-0.12 -0.37 0.92"}], "agreement_between_methods": {"about": "Each is against HSE06. The overlap is 1 − Σ|s − s′|/Σ(|s| + |s′|) over all atoms, and is 1 where their spins are the same. The counts and the mean are over the shells above that have a principal value of 5 MHz or more in HSE06, and the mean is of the changes' sizes, in the principal value whose axis lies nearest to that of HSE06's largest. DD-PBE0 has nearly HSE06's share of exact exchange in this host, so their agreement is little test.", "DD-PBE0": {"overlap_of_the_atoms'_spins": 1.0, "shells_with_the_same_sign_of_a": "2 of 2", "same_strongest_shell": true, "mean_change_in_the_largest_principal_value_percent": 2}, "r²SCAN": {"overlap_of_the_atoms'_spins": 0.98, "shells_with_the_same_sign_of_a": "2 of 2", "same_strongest_shell": true, "mean_change_in_the_largest_principal_value_percent": 2}, "PBEsol": {"overlap_of_the_atoms'_spins": 0.94, "shells_with_the_same_sign_of_a": "2 of 2", "same_strongest_shell": true, "mean_change_in_the_largest_principal_value_percent": 18}}, "host_crystal": {"space_group": "Ia-3", "primitive_cell_Å": ["5.3045 5.3045 5.3045", "5.3045 -5.3045 -5.3045", "-5.3045 5.3045 -5.3045"], "supercell_matrix": [[-1, 1, 0], [0, -1, 1], [1, 2, 1]], "nearest_image_Å": 15}, "run_times": ["a rough start in PBEsol or PBEsol+U, an HSE06 relaxation, and the couplings in HSE06 and then in the three other methods, in VASP (160 atoms): 4,520 s on 32 vCPUs (AMD EPYC)."]}